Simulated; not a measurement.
{"formula": "Mg2InSn2", "space_group": "P4/mbm", "property": "optical response and colour of a metal", "method": {"name": "r²SCAN", "program": "dft", "known_error": "In our tests on 21 metals, its reflectance near 633 nm missed the measured one by 4 percentage points in the median, but by 19 to 28 in copper, TiN and AuAl₂, and in an earlier test by 38 in VN."}, "notes": ["The spectrum is that of independent particles, without local fields or spin–orbit coupling. The free electrons' damping isn't calculated, but taken as 0.1 eV. The transitions between bands are smeared by 0.1 eV, and their lifetimes, which would smooth peaks and dips, are left out.", "A reflectance is a flat surface's at normal incidence, and the colour is that of its mirror reflection in daylight. They and ε are means over polarisations. The film is free-standing and has that mean ε, and the sunlight is AM1.5G. The sphere is far smaller than the wavelength, and a value for a range is a mean over photon energy. The dip is the lowest clear local minimum from 390 to 750 nm, and its place is only rough.", "The lowest plasmon is taken as the first energy at which ε₁ rises through zero with an ε₂ under 2, or under 5 if that zero is sharp. The strongest peak of energy loss can lie far higher. Over 8 eV ε₁ often grazes zero, so the plasmon can be many eV wide, and another zero could have counted. Its energy hasn't been tested against measurement.", "The remaining notes are on the crystal's structure and ground state.", "r²SCAN puts grey tin, the reference for Sn, about 0.1 eV per atom too far below white tin, the metal (against the real difference in Mehl et al., arXiv:2010.07168). So a metal's formation energy can be about 0.1 eV too high for each Sn atom, as our fit to measured intermetallics also finds, with a wide scatter. That changes its energy above the hull only where elemental Sn is a competing phase."], "values": {"unscreened_plasma_energy_of_free_electrons_eV": 6.43, "least_unscreened_plasma_energy_over_polarisations_eV": 4.77, "polarisation_of_plasmon_and_onset": "along c", "lowest_plasmon_eV": 12.43, "interband_onset_eV": null, "reflectance_percent": {"450 nm": 71, "550 nm": 80, "633 nm": 82, "650 nm": 81}, "permittivity_at_633_nm": {"ε1": -27, "ε2": 46}, "dip_in_reflectance": {"wavelength_nm": 480, "reflectance_percent": 70}, "interband_ε2": {"0.5 eV": 93, "0.75 eV": 42, "1 eV": 21, "1.25 eV": 20, "1.5 eV": 27, "2 eV": 39, "3 eV": 14, "5 eV": 2.8}, "plasmonic_quality_−ε1/ε2_at_633_nm": 0.58, "colour_CIELAB": {"L*": 91, "a*": 0, "b*": 6, "C*": 6}, "sunlight_absorbed_by_an_opaque_piece_percent": 24, "daylight_through_a_10_nm_film_percent": 13, "width_of_hyperbolic_range_eV": 0.0, "absorption_of_a_small_sphere_in_water_um2_per_um3": {"400 to 700 nm": 9.2, "700 to 1350 nm": 2.5}, "mean_interband_ε2_from_800_to_2500_nm": 35}, "structure": {"cell": {"a": 8.885, "c": 3.149}, "sites": [["Mg", "4g", 0.1338, 0.6338, 0], ["In", "2b", 0, 0, 0.5], ["Sn", "4h", 0.3377, 0.8377, 0.5]], "relaxed_in": "r²SCAN", "starting_structure": "a calculated one from the Alexandria database"}, "ground_state": {"method": "r²SCAN", "program": "dft", "energy_above_hull_meV_per_atom": 88, "magnetic_order": "none"}, "notes_on_the_results": {"notes": ["The free electrons' plasma energy is 6.43 eV (4.8 across c and 8.9 along c). The plasmon is given for light polarised along c, where the crystal conducts best. With the transitions between bands, the lowest plasmon lies at 12.43 eV, where that polarisation's ε₁ rises through zero and ε₂, with the free electrons' part, is 0.11.", "Up to 8 eV, the mean ε₂ of the transitions between bands has a local peak of 52 at 1.8 eV. For light polarised along c, the ε₂ of the transitions between bands is already over 1 at 0.3 eV, the lowest energy that is looked at, so no onset is given. A clear window, in which it stays under 1 just above the plasmon, is looked for only where the plasmon lies under 5 eV.", "At 633 nm, by axis, ε is −29 + 66i across c and −22 + 6.1i along c. Depending on the polarisation, it reflects 77% across c and 90% along c, a contrast of 13 points.", "The absorption of a small sphere of it in water has no strong, clear peak between 0.5 and 5 eV, but rises to 83 μm² per μm³ by 5 eV. The sphere's plasmon needs ε₁ near −3.5 and a small ε₂.", "From 1.09 eV to 1.84 eV, ε₁ is negative for one polarisation and positive for another. But to count as hyperbolic it has to be larger in size than ε₂ in both, and no such range is 0.05 eV wide. Within that stretch it comes nearest at 1.48 eV, where ε is 27 + 35i across c and −49 + 9.6i along c."]}, "run_times": {"this_property": ["r²SCAN single point with independent-particle optics (10 atoms, 252 k-points, 63-point k-mesh for the optics, 133 bands, k·p interpolation between the k-points): 2.2 min on 4 vCPUs (AMD EPYC)."]}}